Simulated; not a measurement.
{"formula": "Cu2TiF8", "space_group": "C2/m", "property": "band gap", "method": {"name": "HSE06, without phonons or spin–orbit coupling", "program": "dft", "known_error": "In our tests on 44 magnetic insulators of 3d metals, HSE06 missed the measured gap, mostly an edge of absorption, by 0.7 eV on average, and was usually too wide."}, "notes": ["Whether the gap is direct is judged in the zone of the magnetic cell, which is twice as large as the crystal's primitive cell and folds its bands.", "Excitations within a partly filled d shell can absorb light far below this gap.", "The remaining notes are on the crystal's structure and ground state.", "r²SCAN can choose the wrong magnetic order, or give one to a crystal that really has none."], "values": {"band_gap_eV": 4.09, "gap_type": "indirect", "least_direct_gap_eV": 4.23, "sizes_of_the_largest_moments_within_atomic_spheres_μB": {"Cu": 0.82}}, "structure": {"cell": {"a": 8.705, "b": 6.669, "c": 4.485, "beta": 92.47}, "sites": [["Cu", "4i", 0.3816, 0, 0.7402], ["Ti", "2a", 0, 0, 0], ["F", "4i", 0.165, 0, 0.7388], ["F", "4i", 0.406, 0, 0.2535], ["F", "8j", 0.1047, 0.1985, 0.221]], "relaxed_in": "r²SCAN", "starting_structure": "a calculated one from the Alexandria database"}, "ground_state": {"method": "r²SCAN", "program": "dft", "energy_above_hull_meV_per_atom": 47, "band_gap_eV": 1.02, "magnetic_order": "antiferromagnetic"}, "run_times": {"this_property": ["HSE06 single point with band energies (22 atoms, 32 k-points, bands at 7 k-points, spin-polarised): 80 s on 16 vCPUs (AMD EPYC)."]}}